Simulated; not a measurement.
{"formula": "Rh2TiIn", "space_group": "Fm-3m", "property": "plasma frequency and Fermi velocity", "method": {"name": "r²SCAN", "program": "The DFT code and BoltzTraP2 26.3.1", "known_error": "In our tests on 28 metals, its plasma frequencies missed the measured ones by 13% in the median and were mostly too high, most of all in the magnets Fe and FeSn, at 1.7 and 2.6 times the measured."}, "notes": ["BoltzTraP2 interpolated the bands from 286 irreducible k-points. The sums over the Fermi surface are at 300 K, without spin–orbit coupling. The plasma frequency is Drude's, unscreened. All electrons are taken to have one mean free path λ, which isn't calculated. Correlations that make electrons heavier are left out."], "caution": "The crystal's structure or ground state is in some doubt; see the notes after the results.", "values": {"plasma_frequency_eV": 3.65, "rms_fermi_velocity_1e5_m_per_s": 3.08, "resistivity_times_mean_free_path_1e-16_ohm_m2": 12.2}, "structure": {"cell": {"a": 6.285}, "sites": [["Rh", "8c", 0.25, 0.25, 0.25], ["Ti", "4a", 0, 0, 0], ["In", "4b", 0.5, 0.5, 0.5]], "relaxed_in": "r²SCAN", "starting_structure": "a calculated one from the Open Quantum Materials Database"}, "ground_state": {"method": "r²SCAN", "program": "dft", "energy_above_hull_meV_per_atom": 31, "magnetic_order": "none"}, "notes_on_the_results": {"notes": ["On their own k-mesh, these sums have 0.83 states per eV and atom at the Fermi level.", "The remaining notes are on the crystal's structure and ground state.", "The crystal lies 31 meV per atom above another structure of this formula, one from OQMD in space group I4/mmm."]}, "run_times": {"this_property": ["r²SCAN single point with band energies, 5 runs (4 atoms, 9×9×9 k-mesh): from 6 s (bands at 56 k-points) to 8 s (bands at 320 k-points) on 4 vCPUs (AMD EPYC), summing to 36 s.", "BoltzTraP2, band interpolation and Boltzmann transport, 3 runs (4 atoms, 5 bands): from 4 s (56 irreducible k-points) to 5 s (286 irreducible k-points) on 4 vCPUs (Intel Xeon), summing to 14 s.", "Together these used 3.3 vCPU-minutes."]}}